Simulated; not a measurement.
{"material": "A free film of polar orthorhombic (Pca2₁) HfO2 with (001) faces, 6 layers of cations thick, at its crystal's own lattice, bare", "series": ["A free film of HfO2, about 1.5 nm thick, at its crystal's own lattice, bare. What changes is the phase and its face.", "A free film of HfO2 with faces that come from the fluorite cube's {100}, 6 layers of cations thick, at its crystal's own lattice, bare. What changes is the phase and its face.", "A free film of a compound in the phase polar orthorhombic (Pca2₁) with (001) faces, 6 layers of cations thick, at its crystal's own lattice, bare. What changes is the compound.", "A free film of polar orthorhombic (Pca2₁) HfO2 with (001) faces, at its crystal's own lattice, bare. What changes is the thickness.", "A free film of polar orthorhombic (Pca2₁) HfO2 with (001) faces, 6 layers of cations thick, bare. What changes is the strain.", "A free film of polar orthorhombic (Pca2₁) HfO2 with (001) faces, 6 layers of cations thick, at its crystal's own lattice. What changes is what cancels the polarisation's bound charge.", "A free film of polar orthorhombic (Pca2₁) HfO2 with (001) faces, 6 layers of cations thick, at its crystal's own lattice, with both faces ended alike. What changes is the ending."], "method": "Plane-wave PAW DFT in VASP 6.6.1, with static nuclei and a 600 eV cutoff, on a neutral periodic film of Hf12O24 with 14 Å of vacuum and a dipole correction. It was cut from the crystal's r²SCAN+rVV10 structure (indexed on a cell of 5.225, 5.015 and 5.038 Å at 90.0°, 90.0° and 90.0°), with a face of 5.015 × 5.225 Å at 90.0°. Energies are on a 2×2 k-mesh that is shifted off Γ. Levels are on a 2×2 one with Γ, which can miss a band's edge, and so are HSE06's energies, as differences from r²SCAN+rVV10's. One-shot HSE06 is HSE06's energy and levels on r²SCAN+rVV10's orbitals, without self-consistency. There is no vibrational energy, substrate or electrode. The learned potential PET-MAD, with an electrostatic term of ours, relaxed 304 arrangements of a face on 1 cut between the layers of cations, with the inside held, and then 47 whole films. It also relaxed 7 starts made from the forms that like films take at another thickness or strain, in a smaller cell or in a like compound. With steps from PET-MAD, r²SCAN+rVV10 relaxed 6 structures, and this is the lowest. The others ended +0.16, +0.49, +1.17, +1.17 and +1.17 eV from it. One that only DFT keeps may have little or no barrier against leaving its phase. No larger cell was searched, and no other phase unless this film or a like one fell into it. Every atom was free, with no symmetry. The other functionals' values are single points on that structure and on its crystal's. By our own marks, a film keeps its phase if at most a twentieth of its middle layers' bonds break, as few are new, and as vectors they lie within 0.35 Å of the crystal's on average. A bond that moves by over 1.2 Å counts as broken.", "known_errors": ["r²SCAN+rVV10's bare surface energies, as means over Wulff shapes, against 17 measured on oxides, nearly all by calorimetry on powders: 28% off on average (our mark is 25%), and 7 are too large in size; the changes between them are 79% off (mark 50%), and 37 of 49 go the right way. This missed our marks. The measurements disagree too: monoclinic ZrO2 has 3.45 J/m² by its heat of solution (Radha et al., 2009), and 1.93 by that of adsorbing water (Drazin and Castro, 2015).", "r²SCAN+rVV10's shifts of the outer atoms, against 18 from diffraction on TiO2, Al2O3, MgO and ZnO: 64% off on average (our mark is 40%), and 12 are too large in size; 16 of 18 have the right sign. This missed our marks.", "The crystals' ionisation energies in HSE06, one-shot or self-consistent, against 9 from photoemission on oxides and GaN: 7% off on average (our mark is 10%), and 3 are too large in size; the changes between them are 71% off (mark 50%), and 24 of 27 go the right way. This missed our marks.", "A search with twice the effort, from another seed, found a lower form, by over 0.02 J/m², in 0 of 40 bare films that keep their phase. The largest gain was 0.00 J/m², or 0% of their mean surface energy.", "The records give the forms so found, but a film with no such start may have missed as much.", "In PBEsol, Quantum ESPRESSO's energies for each area differ from VASP's by 1.1% on average, in 82 of our bare films.", "On average over the 348 of our bare HfO2 films that had both, one-shot HSE06 differs from self-consistent HSE06 by 0.3% in the energy for each area, +0.05 eV (+0.6%) in the ionisation energy and +0.13 eV (+2.5%) in the gap.", "Another code, our DFT code, with its own PAW files, puts the polar, antipolar and tetragonal crystals' r²SCAN+rVV10 energies over the monoclinic's within 2.1 meV per cation of VASP's, and within 3.5%."], "doubts": ["Some of these results are doubtful; see the notes after them."], "thickness_at_the_crystal's_density_nm": 1.51, "r²SCAN+rVV10_phase": "Of the 42 bonds that its middle has as cut, it has broken 20, and it has made 6 new. As vectors they lie 1.11 Å from the crystal's. The coordination there is 6.6. So it has left its phase, as it was cut. Of the compound's crystals that we calculated, each turned and strained to fit, the nearest to its middle is monoclinic (P2₁/c), with the atoms a root-mean-square 0.07 Å off, and the next is non-polar orthorhombic (Pbcn), at 0.39 Å.", "energies": {"about": "The film's energy over that of its crystal, for the area of its two faces, so it's their mean.", "excess_energy_J_per_m2": {"r²SCAN+rVV10": 1.891, "r²SCAN": 1.57, "PBEsol": 1.498, "LDA": 1.811, "one-shot HSE06": 1.383, "HSE06": 1.376, "spread_as_percent_of_the_main_value": 27}, "the_compound's_usual_phase": "monoclinic (P2₁/c)", "the_film's_energy_over_that_phase's_crystal_meV_per_cation": {"r²SCAN+rVV10": 560.1, "r²SCAN": 489.5, "PBEsol": 468.2, "LDA": 542.2, "one-shot HSE06": 448.7, "HSE06": 447.5}, "its_own_crystal's_part_of_that_meV_per_cation": {"r²SCAN+rVV10": 44.8, "r²SCAN": 61.7, "PBEsol": 60.0, "LDA": 48.6, "one-shot HSE06": 71.9, "HSE06": 72.4}}, "r²SCAN+rVV10_stress": {"about": "The film's stress beyond its crystal's, as the mean of its two faces. It's positive where a face would shrink, and x is along the cell's first axis.", "excess_stress_N_per_m": {"xx": 0.81, "yy": 4.65, "xy": 5.64}}, "r²SCAN+rVV10_polarisation": {"the_crystal's_bound_charge_by_formal_charges": "0.91 e on each face of the cell (56 μC/cm²), positive on the bottom"}, "levels_eV": {"the_top's_vacuum_over_the_bottom's": {"r²SCAN+rVV10": 0.0, "r²SCAN": 0.0, "PBEsol": 0.0, "LDA": 0.0, "HSE06": 0.0}, "about_the_edges": "Against the vacuum beside each face. The film's own edges are its last filled and first empty levels, wherever in the film they lie.", "the_film's_own_edges": {"r²SCAN+rVV10": {"top": {"ionisation_energy": 7.43, "electron_affinity": 3.2}, "bottom": {"ionisation_energy": 7.43, "electron_affinity": 3.2}, "gap": 4.22}, "one-shot HSE06": {"top": {"ionisation_energy": 8.19, "electron_affinity": 2.76}, "bottom": {"ionisation_energy": 8.19, "electron_affinity": 2.76}, "gap": 5.43}, "HSE06": {"top": {"ionisation_energy": 8.14, "electron_affinity": 2.84}, "bottom": {"ionisation_energy": 8.14, "electron_affinity": 2.83}, "gap": 5.3}}}, "r²SCAN+rVV10_structure": {"about": "Coordinations are Hoppe's effective ones, with their weighted bond lengths. An anion's charge is Bader's, with its hydrogens'. A face's anions are those down to 1.2 Å under its outer layer of cations.", "space_group_within_0.05_A": "P-1", "its_cut_leaves_two_like_faces": false, "the_crystal": {"coordination": 6.8, "bond_A": 2.131, "bader_charge_e": 2.66, "anions": ["4 O on 3 cations at 2.10 Å, -1.32 e", "4 O on 4 cations at 2.17 Å, -1.34 e"]}, "layers_of_cations_from_the_top": {"coordination": [4.9, 6.4, 6.6, 6.6, 6.4, 4.9], "bond_A": [2.053, 2.113, 2.119, 2.119, 2.113, 2.053], "bader_charge_e": [2.59, 2.65, 2.65, 2.65, 2.65, 2.59]}, "spacings_between_them_A": [2.634, 2.622, 2.615, 2.622, 2.634], "their_changes_from_the_crystal's_percent": [4.6, 4.1, 3.8, 4.1, 4.6], "each_face's_anions_and_any_foreign_ones_inside": {"top": ["2 O on 2 cations at 2.03 Å, -1.28 e", "1 O on 3 cations at 2.04 Å, -1.27 e", "1 O on 4 cations at 2.23 Å, -1.36 e"], "bottom": ["2 O on 2 cations at 2.03 Å, -1.28 e", "1 O on 3 cations at 2.04 Å, -1.27 e", "1 O on 4 cations at 2.23 Å, -1.36 e"]}, "cell_A": [[5.015, 0.0, 0.0], [0.0, 5.225, 0.0], [0.0, 0.0, 29.2]], "fractional_positions": {"O": "0.2054 0.2960 0.7605; 0.6532 0.8102 0.7478; 0.7252 0.3029 0.7036; 0.1141 0.7483 0.6893; 0.1928 0.2314 0.6726; 0.5676 0.6711 0.6535; 0.6699 0.1733 0.6158; 0.0301 0.7451 0.5955; 0.1276 0.2612 0.5846; 0.4849 0.8322 0.5623; 0.5940 0.3330 0.5272; 0.9491 0.7583 0.5048; 0.0492 0.2422 0.4952; 0.4043 0.6674 0.4728; 0.5134 0.1682 0.4377; 0.8707 0.7393 0.4154; 0.9682 0.2553 0.4045; 0.3284 0.8271 0.3842; 0.4306 0.3293 0.3465; 0.8055 0.7690 0.3274; 0.8842 0.2520 0.3107; 0.2730 0.6975 0.2964; 0.3451 0.1902 0.2522; 0.7928 0.7044 0.2395", "Hf": "0.9663 0.0488 0.7290; 0.4256 0.5357 0.7205; 0.9024 0.4562 0.6411; 0.3408 0.9555 0.6280; 0.8235 0.0446 0.5517; 0.2564 0.5431 0.5378; 0.7419 0.4574 0.4622; 0.1748 0.9558 0.4483; 0.6574 0.0450 0.3720; 0.0958 0.5443 0.3589; 0.5726 0.4647 0.2795; 0.0319 0.9516 0.2710"}}, "notes_on_the_results": {"doubts": ["This film has left the phase that it was cut from, so its values are those of what it became, and its energy for each area isn't that phase's surface energy. "]}, "run_times": ["a crystal's r²SCAN+rVV10 relaxation in VASP, with steps from PET-MAD, 6 runs (12 atoms): 264 to 519 s each on 8 vCPUs (AMD EPYC).", "a search of the faces with the learned potential PET-MAD, 2 runs (36 atoms): 380 to 597 s each on 16 vCPUs (AMD EPYC, Intel Xeon).", "a film's r²SCAN+rVV10 relaxation in VASP, with steps from PET-MAD, 10 runs (36 atoms): 500 to 2,202 s each on 16 vCPUs (AMD EPYC, Intel Xeon).", "relaxations with the learned potential PET-MAD (36 atoms): 85 s on 8 vCPUs (Intel Xeon).", "a film's relaxation in VASP, with steps from PET-MAD, with no result: 3,354 s on 16 vCPUs (Intel Xeon).", "a film's single points in VASP, in r²SCAN+rVV10, r²SCAN, PBEsol and the LDA, with Bader's charges by critic2 (36 atoms): 592 s on 16 vCPUs (AMD EPYC).", "a film's one-shot HSE06 single point in VASP, after one in r²SCAN+rVV10 (36 atoms): 302 s on 16 vCPUs (AMD EPYC).", "a film's HSE06 single point in VASP, after one in r²SCAN+rVV10 (36 atoms): 1,267 s on 32 vCPUs (AMD EPYC).", "a crystal's single points in VASP, in r²SCAN+rVV10, r²SCAN, PBEsol and the LDA, with Bader's charges by critic2, 2 runs (12 atoms): 144 to 257 s each on 8 vCPUs (AMD EPYC).", "a crystal's one-shot HSE06 single point in VASP, after one in r²SCAN+rVV10, 3 runs (12 atoms): 109 to 135 s each on 8 vCPUs (AMD EPYC).", "a crystal's HSE06 single point in VASP, after one in r²SCAN+rVV10 (12 atoms): 427 s on 16 vCPUs (AMD EPYC).", "a crystal's HSE06 single point in VASP, after one in r²SCAN+rVV10, 2 runs (12 atoms): 583 to 599 s each on 32 vCPUs (AMD EPYC).", "a crystal's r²SCAN+rVV10 relaxation in VASP, with steps from PET-MAD, 3 runs (12 to 24 atoms): 415 to 482 s each on 16 vCPUs (AMD EPYC).", "a crystal's single points in VASP, in r²SCAN+rVV10, r²SCAN, PBEsol and the LDA, with Bader's charges by critic2 (12 atoms): 176 s on 16 vCPUs (AMD EPYC)."]}